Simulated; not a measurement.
{"formula": "YPS4", "space_group": "I4_1/acd", "property": "lattice thermal conductivity", "of": {"temperature_K": 300}, "method": {"name": "the phonons' Boltzmann equation with three-phonon, four-phonon and isotope scattering, and wave-like tunnelling between branches, on forces from r²SCAN", "program": "The DFT code, phono3py 4.13 and FourPhonon 1.3, with our own scripts for the force constants", "known_error": "In our test of r²SCAN near 300 K on 44 crystals that are bonded in three dimensions, it lay typically 13% above single crystals' measured values and 50% above polycrystals', and one in ten was off by a factor of 2."}, "notes": ["The conductivity is a mean over directions, for the perfect lattice as it is at 0 K, whether or not that survives to this temperature.", "The force constants were fitted to the forces in 30 randomly displaced supercells, with Born charges found by perturbation theory with r²SCAN.", "The strongest bonds set the cubic forces' share, which says little of a loosely held atom.", "The carriers' medians are weighted by the heat that each mode carries, and that of the free path needn't be the product of the other two. These medians follow whichever modes still carry the heat, so more scattering can raise them.", "Branches are counted from the lowest at each wavevector.", "The phonons' mesh has 150 wavevectors, and a listed mode's share of the heat is that of all its equivalent wavevectors together. The modes nearest Γ also stand for the longer waves that the mesh misses, so their shares, and those of the lowest frequencies, depend on the mesh.", "Tunnelling between branches is in the conductivity, and is left out of the shares of the heat and of the medians.", "The grains' walls are taken to scatter every phonon. The values by axis within one grain have the bulk crystal's tunnelling.", "An element's sites are numbered in the order in which the structure lists them.", "Wavevectors q are in the reciprocal axes of the conventional cell.", "The remaining notes are on the crystal's structure and ground state.", "The gap in r²SCAN is typically 20 to 30% too narrow, by our tests."], "caution": "The crystal's structure or ground state is in some doubt; see the notes after the results.", "structure": {"origin_choice": 2, "cell": {"a": 10.74, "c": 19.095}, "sites": [["Y", "8a", 0, 0.25, 0.375], ["Y", "8b", 0, 0.25, 0.125], ["P", "16e", 0.0377, 0, 0.25], ["S", "32g", 0.0661, 0.0043, 0.8391], ["S", "32g", 0.0882, 0.1133, 0.0034]], "relaxed_in": "r²SCAN", "starting_structure": "a measured one from the Crystallography Open Database"}, "values": {"conductivity_W_per_m_K": 1.6, "conductivity_by_axis_W_per_m_K": {"a": 1.6, "b": 1.6, "c": 1.8}, "isotopically_pure_conductivity_W_per_m_K": 1.6, "conductivity_in_100_nm_grains_W_per_m_K": 1.1, "conductivity_by_axis_within_one_100_nm_grain_W_per_m_K": {"a": 1.1, "b": 1.1, "c": 1.2}, "frequency_below_which_heat_is_carried_in_100_nm_grains_cm-1": {"50%": 42, "90%": 104}, "percent_of_heat_by_the_lowest_three_branches_in_100_nm_grains": 73, "lattice_thermal_diffusivity_mm2_per_s": 1.1, "isochoric_heat_capacity_MJ_per_m3_K": 1.55, "heat_carriers": {"median_free_path_nm": 54, "median_speed_km_per_s": 2.7, "median_lifetime_ps": 16, "percent_of_heat_capacity_that_carries_half_the_heat": 0.25}, "frequency_below_which_heat_is_carried_cm-1": {"50%": 34, "90%": 71}, "percent_of_heat_by_frequency_cm-1": {"0 to 20": 19, "20 to 40": 39, "40 to 60": 27, "60 to 80": 6, "80 to 100": 2, "100 to 120": 2, "over 120": 5}, "percent_of_heat_by_branch": {"1": 28, "2": 25, "3": 30, "4": 2, "5": 2, "6": 0, "7 to 144": 12}, "modes_that_carry_the_most_heat": [{"branch": 1, "at": "q = (1/5, 0, 0)", "equivalent_wavevectors": 4, "frequency_cm-1": 18, "speed_km_per_s": 2.7, "lifetime_ps": 81, "percent_of_heat": 8.8}, {"branch": 3, "at": "q = (1/5, 0, 0)", "equivalent_wavevectors": 4, "frequency_cm-1": 29, "speed_km_per_s": 4.5, "lifetime_ps": 23, "percent_of_heat": 6.7}, {"branch": 3, "at": "q = (1/5, 0, 1/3)", "equivalent_wavevectors": 8, "frequency_cm-1": 43, "speed_km_per_s": 4.7, "lifetime_ps": 13, "percent_of_heat": 6.6}, {"branch": 2, "at": "q = (1/5, 0, 0)", "equivalent_wavevectors": 4, "frequency_cm-1": 18, "speed_km_per_s": 2.9, "lifetime_ps": 44, "percent_of_heat": 5.3}, {"branch": 3, "at": "q = (0, 0, 1/3)", "equivalent_wavevectors": 2, "frequency_cm-1": 33, "speed_km_per_s": 5.6, "lifetime_ps": 26, "percent_of_heat": 5.3}, {"branch": 3, "at": "q = (1/5, 1/5, 0)", "equivalent_wavevectors": 4, "frequency_cm-1": 42, "speed_km_per_s": 4.4, "lifetime_ps": 22, "percent_of_heat": 5.2}, {"branch": 1, "at": "q = (1/5, 0, 1/3)", "equivalent_wavevectors": 8, "frequency_cm-1": 24, "speed_km_per_s": 2.7, "lifetime_ps": 28, "percent_of_heat": 4.8}, {"branch": 2, "at": "q = (1/5, 0, 1/3)", "equivalent_wavevectors": 8, "frequency_cm-1": 25, "speed_km_per_s": 2.8, "lifetime_ps": 20, "percent_of_heat": 3.8}], "heat_capacity_weighted_anharmonic_linewidth_percent_of_frequency": 3.2, "cubic_forces_at_classical_thermal_displacements_percent_of_harmonic": 16, "four_phonon_percent_of_heat_carrying_phonons_scattering": 6, "tunnelling_percent_of_conductivity": 20}, "ground_state": {"method": "r²SCAN", "program": "dft", "energy_above_hull_meV_per_atom": 0, "magnetic_order": "none"}, "notes_on_the_results": {"notes": ["The conductivity would be 5% higher without four-phonon scattering, and 1% higher in the relaxation-time approximation.", "Our own correction for the longest sound waves, which phono3py's mesh samples poorly, gives 18% of the conductivity.", "Tunnelling isn't calculated again for the mean values without four-phonon scattering, with one isotope of each element and in grains, but is held at 0.33 W/(m K).", "By the fitted force constants, the lowest optical mode at Γ is 63 cm⁻¹, moving the atoms mostly perpendicular to c, with 52% of its kinetic energy on Y (40% on Y2 and 12% on Y1) and 39% on S (22% on S2 and 18% on S1); and the lowest mode of the waves that double the cell, at the zone-boundary point q = (0, 0, 1), is 39 cm⁻¹, moving the atoms mostly perpendicular to c, with 48% of its kinetic energy on S (31% on S2 and 18% on S1) and 43% on Y (22% on Y1 and 22% on Y2). Under 40 cm⁻¹ the fit can be off by tens of cm⁻¹, and can hide a weak instability.", "A separate calculation of its harmonic spectrum, by frozen waves, found no imaginary mode at its own wavevectors.", "The remaining notes are on the crystal's structure and ground state.", "Only estimates put some other structures of this formula higher, so one may still be lower. They rest on stored DFT results in the DFT code's r²SCAN+rVV10, shifted by a fit to the scale of the DFT code's r²SCAN. Only the shift depends on structures that a learned potential relaxed."]}, "run_times": {"this_property": ["Drawing of randomly displaced supercells: 3 s on 4 vCPUs (Intel Xeon).", "r²SCAN single point, 34 runs: from 25 s (144 atoms, 2 k-points) to 3.0 min (240 atoms, 4 k-points) on 16 vCPUs, summing to 32 min.", "r²SCAN DFPT permittivity and Born charges with their ground state (48 atoms, 16 k-points, further k-points of its own for the field's response): 47 s on 16 vCPUs (AMD EPYC).", "phono3py and FourPhonon, phonon Boltzmann transport with three-phonon scattering and randomly sampled four-phonon processes, after a fit of force constants to given forces (48 atoms, 150 three-phonon q-points): 12 min on 16 vCPUs (AMD EPYC).", "Together these used 12 vCPU-hours."]}}